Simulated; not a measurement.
{"formula": "Au3Sb2F18", "space_group": "P2_1/c", "property": "magnetic ground state among collinear orders", "method": {"name": "r²SCAN+rVV10", "program": "dft", "known_error": "On insulators without a U in our tests, it told rightly whether a magnet has a net moment or is an antiferromagnet in 124 of 135, missed measured ordered moments by 0.4 μB on average, and gave an order to 9 of 22 that really have none. Its competing phases and elements may have used one too. Put on one zero, their energies agreed within 0.13 meV per atom in nine of ten, but about one magnetic run in fifty ended in another state."}, "notes": ["The moments are spins alone, and a site's is that within a sphere whose radius is about 0.4 of its atom's shortest bond.", "A label such as Au1 counts that element's sites, in the structure's order.", "The values with spin–orbit coupling rest on a further run, with no atom moved and the spins started along c. All the others leave it out.", "Without a U, the gap in r²SCAN+rVV10 of a compound with moments on an open d shell can be several times too narrow.", "With spin–orbit coupling a gap in r²SCAN+rVV10 is usually too narrow, so it needn't be nearer the real one than the gap without."], "caution": "Some of these results are doubtful; see the notes after them.", "values": {"magnetic_order": "antiferromagnetic", "kind_of_order_is_decided_in_this_method": true, "net_moment_μB_per_formula_unit": 0.0, "site_moments_μB": {"Au1": [0.56, -0.56], "F2": [0.07, -0.07], "F4": [0.07, -0.07]}, "with_spin_orbit": {"sizes_of_spin_moments_μB": {"Au": {"from": 0.01, "to": 0.52}}}, "without_it_on_the_same_k_points": {"sizes_of_spin_moments_μB": {"Au": {"from": 0.01, "to": 0.56}}}, "list_of_orders": [{"order": "the ground state's order (spins opposed in all of the Au1–Au1 pairs at 6.44 Å and all at 8.89 Å)", "energy_meV_per_magnetic_atom": -5.3}, {"order": "spins opposed in all of the Au1–Au1 pairs at 6.44 Å and none at 8.89 Å", "energy_meV_per_magnetic_atom": -5.3}, {"order": "spins opposed in half of the Au1–Au1 pairs at 6.44 Å and half at 8.89 Å", "energy_meV_per_magnetic_atom": -2.7}, {"order": "spins opposed in none of the Au1–Au1 pairs at 6.44 Å and all at 8.89 Å", "energy_meV_per_magnetic_atom": 0.0}, {"order": "parallel spins", "energy_meV_per_magnetic_atom": 0}]}, "structure": {"cell": {"a": 8.92, "b": 8.259, "c": 9.892, "beta": 118.49}, "sites": [["Au", "2a", 0, 0, 0], ["Au", "4e", 0.1706, 0.1696, 0.3672], ["Sb", "4e", 0.3638, 0.6247, 0.2259], ["F", "4e", 0.0948, 0.2107, 0.6836], ["F", "4e", 0.1393, 0.5241, 0.7435], ["F", "4e", 0.1674, 0.6296, 0.2518], ["F", "4e", 0.1972, 0.1324, 0.9859], ["F", "4e", 0.225, 0.03, 0.5497], ["F", "4e", 0.2588, 0.7151, 0.5737], ["F", "4e", 0.4356, 0.0609, 0.8481], ["F", "4e", 0.4588, 0.1026, 0.3233], ["F", "4e", 0.4819, 0.728, 0.8856]], "relaxed_in": "r²SCAN+rVV10", "starting_structure": "a measured one from the Crystallography Open Database"}, "ground_state": {"method": "r²SCAN+rVV10", "program": "dft", "energy_above_hull_meV_per_atom": 0}, "notes_on_the_results": {"notes": ["By their coarse meshes of k-points, the list's energies can be several meV off.", "Spins are opposed in all of the Au1–Au1 pairs at 6.44 Å and in none at 8.26 Å. The spins form alternating (001) layers, 4.3 Å apart. With its spins parallel, the net moment is 1.00 μB per formula unit, which counts the spin outside the spheres too.", "This is the lowest state found from six collinear starts. The list's distances and energies, per magnetic atom, are from rougher runs with fewer k-points, on the structure relaxed from parallel spins. With the two compared states relaxed and with the full k-points, this state lies 5.5 meV per magnetic atom below parallel spins. The list leaves out the state without moments, which lies at +242. The atoms that count as magnetic here are 1/3 of the Au.", "The ground state's band edges weren't searched for again with spin–orbit coupling, so its gap with that may be too wide."]}}